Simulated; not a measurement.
{"formula": "SrZrV2O8", "space_group": "P-3m1", "property": "large polarons", "method": {"name": "r²SCAN, by Fröhlich's model and Feynman's solution of it, from the band masses, the Born charges and the vibrations at Γ", "program": "dft", "known_error": "In our tests on six simple semiconductors and halides, the electrons' coupling lay within 20% of the value that follows from measurements in five (listed by Devreese, arXiv:cond-mat/0004497) and was half of it in CuCl (whose measured phonon we took from memory), and holes, edges of d or f bands and compounds of Pb, Bi or Po weren't tested."}, "notes": ["Masses are in electron masses, at the polar phonons' energy from each band edge, and α is the Fröhlich coupling. The model leaves out short-range forces, which can trap a carrier whatever its α.", "The remaining notes are on the crystal's structure and ground state.", "In our tests on thirteen oxides of pentavalent V, the gap in r²SCAN was from 13% narrower than the measured one to 30% wider, and more often wider."], "caution": "Some of these results are doubtful; see the notes after them.", "values": {"electron_frohlich_coupling": null, "electron_polaron_binding_meV": null, "electron_polaron_mass_m_e": null, "hole_frohlich_coupling": null, "hole_polaron_binding_meV": null, "hole_polaron_mass_m_e": null, "mean_longitudinal_polar_phonon_meV": null}, "structure": {"cell": {"a": 5.61, "c": 6.902}, "sites": [["Sr", "1a", 0, 0, 0], ["Zr", "1b", 0, 0, 0.5], ["V", "2d", "1/3", "2/3", 0.2285], ["O", "2d", "1/3", "2/3", 0.9921], ["O", "6i", 0.1637, 0.8363, 0.3062]], "relaxed_in": "r²SCAN", "starting_structure": "a calculated one from the Alexandria database"}, "ground_state": {"method": "r²SCAN", "program": "dft", "energy_above_hull_meV_per_atom": 18, "magnetic_order": "none"}, "notes_on_the_results": {"notes": ["A vibration at Γ is imaginary, at 54i cm⁻¹, so the crystal would distort. That vibration's kinetic energy is 56% Sr and 33% O.", "ε∞ is 3.75. What follows is for the undistorted crystal, and leaves out any vibration that stays imaginary with the long wave's own field. By the others, 1/ε∞ − 1/ε₀, as a mean over directions, is 0.184. The longitudinal polar modes that screen most lie between 33 and 123 meV. One mean stands for them only roughly. Of all this, only ε∞ counts as a value.", "Electrons, at Γ: the conductivity mass is 1.3, and α uses ⟨√m⟩² = 1.4, over 2 bands. Summed over the polar modes, α is 3.09, and with a mean phonon of 72 meV the length √(ħ/2mω) is 6.2 Å. The polaron is bound by 231 meV, and its mass is 2.7. The bands' mixing, which is left out, would make the polaron heavier. By direction and band, the masses run from about 0.75 to 3.6 or more, so one mass stands for them only roughly. None of these numbers for the electrons counts as a value, since the crystal would distort.", "Holes, at Γ: the conductivity mass is 2.1, and α uses ⟨√m⟩² = 2.6. Summed over the polar modes, α is 4.29, and with a mean phonon of 71 meV the length √(ħ/2mω) is 4.5 Å. The polaron is bound by 323 meV, and its mass is 12. With the band's anisotropy, the coupling is taken to add to the polaron's mass as α = 5.64 would in a round band. By direction and band, the masses run from about 1.4 to 15 or more, so one mass stands for them only roughly. The polaron's mass is unsure, since at so strong a coupling it rises steeply with any error in α, and the carrier may trap itself. None of these numbers for the holes counts as a value, since the crystal would distort."]}, "run_times": {"this_property": ["r²SCAN DFPT Γ-point phonons, permittivity and Born charges with their ground state (12 atoms, 4×4×4 k-mesh, further k-points of its own for the field's response): 21 s on 16 vCPUs (Intel Xeon).", "r²SCAN single point with band energies, 2 runs (12 atoms, 4×4×4 k-mesh): 8 s (bands at 12 k-points) and 22 s (bands at 56 k-points) on 4 vCPUs (Intel Xeon).", "Together these used 7.6 vCPU-minutes."]}}